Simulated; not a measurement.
{"formula": "K3Ga2Sb2", "space_group": "Immm", "property": "Mössbauer parameters", "of": {"nucleus": "121Sb"}, "method": {"name": "r²SCAN+rVV10", "program": "dft", "known_error": "In our tests its isomer shifts missed 16 measured ones by 0.5 mm/s on average, and its quadrupole couplings missed 83 measured ones of various elements, three of them Sb's, by 10% in the median."}, "notes": ["The parameters are for atoms at rest. Velocities are for the γ ray of 37.13 keV. The coupling is eQVzz, for the ground level's tabulated quadrupole moment Q of −543 mb (Stone, IAEA, INDC(NDS)-0833, 2021).", "The isomer shift is against InSb, from the density at the nucleus by a straight line that is fitted to the measured shifts of 16 sites. In our tests that line put InSb itself at +0.47 mm/s, and not at zero. How well it ranks similar crystals hasn't been tested.", "Spin–orbit coupling is left out, which can move the gradients at and beside Sb. In our tests it moved some heavy elements' by next to nothing, and Bi's in Bi₂Se₃ by over half."], "values": {"sites": {"Sb": {"isomer_shift_mm_per_s": 0.54, "quadrupole_coupling_mm_per_s": -6.74, "Vzz_1e21_V_per_m2": 15.4, "asymmetry": 0.51, "Vzz_axis": "along a"}}}, "structure": {"cell": {"a": 4.331, "b": 5.411, "c": 20.055}, "sites": [["K", "2a", 0, 0, 0], ["K", "4j", 0.5, 0, 0.1839], ["Ga", "4i", 0, 0, 0.4405], ["Sb", "4j", 0.5, 0, 0.3657]], "relaxed_in": "r²SCAN+rVV10", "starting_structure": "a calculated one from the Alexandria database"}, "ground_state": {"method": "r²SCAN+rVV10", "program": "dft", "energy_above_hull_meV_per_atom": 0, "magnetic_order": "none"}, "notes_on_the_results": {"notes": ["By Löwdin's projections, Sb's valence shell holds 1.57 s and 3.97 p electrons, of which the p orbital along the axis of Vzz holds 1.09 electrons, and the two across it 1.44 each on average. These counts move charge from anions to cations, so they compare only between sites with like neighbours, and to about 0.03 electron. In our tests such counts followed large changes of a gradient, but not always those of about 10%. In a few test crystals an s electron was worth about −19 mm/s of shift, and a p electron +1."]}, "run_times": {"this_property": ["r²SCAN+rVV10 single point with electric field gradients, 2 runs (7 atoms): 19 s (1,600 k-points) and 19 s (972 k-points) on 16 vCPUs (Intel Xeon).", "r²SCAN+rVV10 single point (7 atoms, 392 k-points): 32 s on 4 vCPUs (Intel Xeon).", "Together these used 12 vCPU-minutes."]}}